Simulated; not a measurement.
{"title": "HF breaking the Si–Si dimer bond of (*Si)₂(*SiF)SiF, on Si(100)-(2×1), with one F on each dimer atom (strained by +2%)", "sort": "cleavage of a dimer bond", "process": "chemical etching, by neutral molecules or atoms in a vacuum, with no ions, light or solvent", "equation": "(*Si)₂(*SiF)SiF + HF(g) → (*Si)₂SiF₂ + *SiHF", "notation": "A star marks an atom that is bound to the rest of the solid, a dot a dangling bond, and (g) one molecule or atom in the gas.", "surface": "Si(100)-(2×1), with one F on each dimer atom. The slab was stretched by 2% along both directions of its plane, and its held atoms kept their heights.", "molecules": ["HF, hydrogen fluoride"], "series": [{"series": "A molecule breaks one of a surface atom's bonds (the proton's relay: none; the surface: Si(100)-(2×1), with one F on each dimer atom; the site: 1; the bond: to *SiF (a dimer bond); the atom's end groups: F; the atom's bonds to the solid: 3; the strain, in %: 2)", "what_changes": "the etchant", "here": "HF"}, {"series": "A molecule breaks one of a surface atom's bonds (the etchant: HF; the proton's relay: none; the surface: Si(100)-(2×1), with one F on each dimer atom; the site: 1; the atom's end groups: F; the atom's bonds to the solid: 3; the strain, in %: 2; the kind of bond: one to the solid)", "what_changes": "the bond", "here": "to *SiF (a dimer bond)"}, {"series": "A molecule breaks one of a surface atom's bonds (the etchant: HF; the proton's relay: none; the surface: Si(100)-(2×1), with one F on each dimer atom; the site: 1; the bond: to *SiF (a dimer bond); the atom's end groups: F; the atom's bonds to the solid: 3)", "what_changes": "the strain, in %", "here": "2"}, {"series": "A molecule breaks one of a surface atom's bonds (the etchant: HX; the proton's relay: none; the surface: Si(100)-(2×1), with one X on each dimer atom; the site: 1; the bond: to *SiX (a dimer bond); the atom's end groups: X; the atom's bonds to the solid: 3; the strain, in %: 2)", "what_changes": "the halogen X", "here": "F"}], "method": {"slab": "The slab was cut from the bulk crystal, with 7 atomic layers and an H-capped back. The lowest 2 layers and their H are held. For this record DFT relaxed all but the 32 held atoms of the slab's 80 (Si₅₆H₁₆F₈), in a periodic cell of 11.09 by 11.09 Å at 90° (1.23 nm²) that is 25 Å high. The cell's sides and the held atoms' places were set beforehand, with our DFT code, another plane-wave PAW code.", "dft": "Plane-wave PAW DFT in VASP 6.6.1, with a cutoff of 500 eV, a 2×2 mesh of k-points shifted from Γ by 0.5 and 0.5 of a step, Gaussian smearing of 0.01 eV and a dipole correction. Each gas is one molecule in a box, at the same cutoff. The PAW datasets are VASP's F_GW_new, H_GW and Si, whose projectors are applied in real space on slabs. Structures were converged on r²SCAN+rVV10's own forces, to 0.03 eV/Å unless a doubt says otherwise, by our optimiser, in which a learned potential only chooses the next point. Each energy is then a single point from a fresh start, with its total moment held at a whole number. Where a closed shell on a slab had orbitals that polarise easily, or a narrow gap, a start with opposed moments was tried too, and a triplet if that won, if the gap was narrow or, in r²SCAN+rVV10, if one atom had filled and empty levels close together. A molecule with a small gap was tried at other total moments. Other methods began from r²SCAN+rVV10's moments, and on a slab kept an open shell's total. The lowest state is given, and that search can miss a lower one. The values in HSE06-D3(BJ), rev-vdW-DF2 and RPBE are such single points on r²SCAN+rVV10's structures, and not those methods' own minima or saddles. RPBE has no dispersion term, so can put a state that dispersion binds, as it does a large adsorbed molecule, far too high. Short launches in RPBE start each run, seed its spins, and print the charges of r²SCAN+rVV10's orbitals, which they then hold still. Their energies and forces, of which VASP can warn, aren't used. HSE06's exact exchange is on VASP's coarser grid (PRECFOCK = Fast), which by an estimate puts about 1% of such cases off by 0.02 to 0.05 eV, or over 10% of a small value.", "search": "Paths were searched with the potential PET-MAD (PET-MAD-S 1.6, learned from r²SCAN without spin), with D3(BJ) added. From 1 choice of reacting atoms it relaxed 111 poses with the bonds half made, tried to climb from 17 of them to saddles, and drove the bonds from 10 other starts, and found 16 paths, repeats included. 2 of the lowest paths were then tried in DFT. The record gives one that runs downhill from the gas if there is one, and otherwise the lowest, preferring those without side reactions. Each saddle has a negative curvature in DFT, and was followed down on both sides. A lower path, or another reaction altogether, may exist. Any barrier between the gas and the path's start wasn't searched for in DFT. Beside those counts, a second search from 32 new starts, with another learned potential, offered DFT one further path. The lowest product was also sought by a second search, from new starts. DFT also relaxed an adsorbed form that an earlier search had met on this surface, for this step or another. That gave the adsorbed complex.", "clusters": "A value “on a cluster” is the slab's in HSE06-D3(BJ), plus the named method's less HSE06-D3(BJ)'s on H13F3Si9, which is cut from each structure around the reacting atoms, with H on its 12 cut bonds. A gas is its own cluster. Those runs are PySCF's, all-electron and scalar-relativistic (X2C), with density fitting and no counterpoise correction. The functionals are in x2c-TZVPPall with added diffuse functions, and the VV10 and rVV10 terms are evaluated on densities that were converged without them. Whatever the cluster leaves out, such as most of a molecule's binding by dispersion, stays the hybrid's. As a test of the cut, the change from r²SCAN+rVV10 to HSE06-D3(BJ) in the barrier differs by 0.05 eV between cluster and slab, or 3% of that value. In six steps of deposition, ωB97M-V's values on a cluster lay a mean 0.07 eV (6%) from its values on the whole slab in our DFT code, mostly binding more, and 0.19 eV (25%) for one adsorption.", "zero_point_terms": "They are harmonic, from the vibrations of 10 atoms at and around the reacting bonds, with all the others held. DFT's are from central differences of 0.03 Å, which soften the turning of an X–H, so that a free H₂'s or HF's reads up to about 200i cm⁻¹. "}, "known_errors": ["Where 17 saddles from the same search were set against experiments, mostly for small molecules on silicon and metals, r²SCAN+rVV10's energy from the gas was off by 0.38 eV on average (70% of their mean size), and too low in 16. Against seven measured activation energies of eliminations from silanes, halodisilanes and germanes in the gas, r²SCAN+rVV10 with zero-point terms was off by 0.18 eV on average (8%), and missed our mark on the changes between like reactions (0.28 eV off, or about 100% of their mean size). On those molecules ωB97M-V (7%) and CCSD(T) (5%) met our marks. The highest step of one atom's removal didn't predict the measured activation energies of eight whole etches of Si and SiO₂, and missed our mark. Three of those, all by halogens or their atoms, had a stage for which no path to a stable product was found, and the other five were off by 0.8 eV on average (about 80%). These checks, and any counts of repeated searches, are from calculations in our DFT code, another code. The quickest 26 of 28 steps that were searched afresh in both codes had the same sort of outcome, though in one a search found only a part of the path. Their r²SCAN+rVV10 barriers and other energies differed by a mean 0.018 eV (under 2%), and by at most 0.05 eV but for two reaction energies (0.13 and 0.28 eV), whose searches probably found different products. The other 2 weren't compared.", "In a random 44 steps with a whole barrier, a harder search from another seed moved that by a mean 0.04 eV (3%), and lowered no highest saddle by over 0.05 eV, but in two it found only a barrier 0.3 or 0.5 eV (5 or 48%) higher. Of eight with a partial or stray path, it lowered one by 1.05 eV (75% of those barriers' mean). Of 11 with no barrier, it gave a saddle in one. ", "Energies are electronic ones, extrapolated to no smearing, with no zero-point, thermal or entropy terms and no spin–orbit coupling. They hold for this slab and coverage, and the slab's size wasn't varied for this case."], "reacting_bonds": {"mechanism_searched": "The reacting Si atom gains F, and the Si atom from which it parts gains H.", "site_and_mechanism": "directly", "bonds_to_form": ["Si49–F81", "Si52–H82"], "bonds_to_break": ["F81–H82", "Si49–Si52"]}, "outcome": "One saddle was found on the path.", "values": [{"quantity": "barrier", "definition": "The energy of the saddle less that of the adsorbed complex. The path itself starts 0.08 eV above the latter, and no barrier between those two was calculated.", "eV": {"r²SCAN+rVV10": 1.54, "HSE06-D3(BJ)": 1.58, "rev-vdW-DF2": 1.45, "RPBE": 1.51, "ωB97M-V on a cluster": 1.6}, "agreement": "The slab's 3 methods with dispersion span 0.13 eV, or 8% of r²SCAN+rVV10's value.", "zero_point_term_to_add_eV": {"r²SCAN+rVV10": -0.07}}, {"quantity": "saddle's energy from the gas", "definition": "The energy of the saddle less that of the reactants apart. It's negative where the saddle lies below the gas's level.", "eV": {"r²SCAN+rVV10": 1.11, "HSE06-D3(BJ)": 1.25, "rev-vdW-DF2": 1.08, "RPBE": 1.47, "ωB97M-V on a cluster": 1.25}, "agreement": "The slab's 3 methods with dispersion agree on the sign, and span 0.17 eV, or 15% of r²SCAN+rVV10's value. RPBE, without dispersion, has the same sign as r²SCAN+rVV10.", "zero_point_term_to_add_eV": {"r²SCAN+rVV10": -0.01}}, {"quantity": "reverse barrier", "definition": "The energy of the saddle less that of the path's end.", "eV": {"r²SCAN+rVV10": 2.89, "HSE06-D3(BJ)": 2.75, "rev-vdW-DF2": 2.63, "RPBE": 2.52, "ωB97M-V on a cluster": 2.98}, "agreement": "The slab's 3 methods with dispersion span 0.26 eV, or 9% of r²SCAN+rVV10's value.", "zero_point_term_to_add_eV": {"r²SCAN+rVV10": -0.05}}, {"quantity": "adsorption energy", "definition": "The energy of the adsorbed complex less that of the reactants apart. It's negative where the gas binds, before it reacts. Only places near the reacting sites were searched.", "eV": {"r²SCAN+rVV10": -0.43, "HSE06-D3(BJ)": -0.33, "rev-vdW-DF2": -0.37, "RPBE": -0.04, "ωB97M-V on a cluster": -0.35}, "agreement": "The slab's 3 methods with dispersion agree on the sign, and span 0.10 eV, or 23% of r²SCAN+rVV10's value. RPBE, without dispersion, has the same sign as r²SCAN+rVV10.", "zero_point_term_to_add_eV": {"r²SCAN+rVV10": 0.06}}, {"quantity": "reaction energy", "definition": "The energy of the path's end less that of the reactants apart. It's negative where the step releases energy. The product is the minimum in which this path ends, and may not be the lowest.", "eV": {"r²SCAN+rVV10": -1.77, "HSE06-D3(BJ)": -1.5, "rev-vdW-DF2": -1.55, "RPBE": -1.05, "ωB97M-V on a cluster": -1.74}, "agreement": "The slab's 3 methods with dispersion agree on the sign, and span 0.27 eV, or 15% of r²SCAN+rVV10's value. RPBE, without dispersion, has the same sign as r²SCAN+rVV10.", "zero_point_term_to_add_eV": {"r²SCAN+rVV10": 0.04}}], "rate_constants": {"about": "log₁₀ of rates in s⁻¹ over one saddle at one site, by harmonic transition-state theory. Each takes its method's energies, and r²SCAN+rVV10's quantum vibrations of the atoms that the zero-point terms cover, with those under 50 cm⁻¹ raised to that. The spread is that of the methods with dispersion. It isn't the whole error, since tunnelling, other paths, anharmonic motion and the other atoms' entropy are left out. None is given where a barrier is too low for the theory, or from a molecule that the method binds by under 3kT. They haven't been checked against measurements, and aren't rates of growth or etching.", "tables": [{"of": "From the gas over the saddle. It's for a free site and an ideal gas at 1 Torr, and holds while adsorbed molecules mostly desorb again. None is given where they would mostly fill the site.", "rates": [{"celsius": 25, "log10_per_second": {"r²SCAN+rVV10": -15.3, "HSE06-D3(BJ)": -17.6, "rev-vdW-DF2": -14.7, "RPBE": -21.2, "ωB97M-V on a cluster": -17.6}, "spread_in_decades": 2.9}, {"celsius": 250, "log10_per_second": {"r²SCAN+rVV10": -7.4, "HSE06-D3(BJ)": -8.7, "rev-vdW-DF2": -7.0, "RPBE": -10.7, "ωB97M-V on a cluster": -8.7}, "spread_in_decades": 1.7}, {"celsius": 600, "log10_per_second": {"r²SCAN+rVV10": -3.0, "HSE06-D3(BJ)": -3.8, "rev-vdW-DF2": -2.8, "RPBE": -5.1, "ωB97M-V on a cluster": -3.8}, "spread_in_decades": 1.0}]}, {"of": "From the adsorbed complex over the saddle. The molecule can desorb instead, so this doesn't rank gases by how readily they react.", "rates": [{"celsius": 25, "log10_per_second": {"r²SCAN+rVV10": -12.5, "HSE06-D3(BJ)": -13.1, "rev-vdW-DF2": -10.9, "RPBE": null, "ωB97M-V on a cluster": -13.4}, "spread_in_decades": 2.5}, {"celsius": 250, "log10_per_second": {"r²SCAN+rVV10": -1.8, "HSE06-D3(BJ)": -2.2, "rev-vdW-DF2": -0.9, "RPBE": null, "ωB97M-V on a cluster": -2.3}, "spread_in_decades": 1.4}, {"celsius": 600, "log10_per_second": {"r²SCAN+rVV10": 3.9, "HSE06-D3(BJ)": 3.7, "rev-vdW-DF2": 4.4, "RPBE": null, "ωB97M-V on a cluster": 3.5}, "spread_in_decades": 0.9}]}, {"of": "Backwards from the path's end over the saddle.", "rates": [{"celsius": 25, "log10_per_second": {"r²SCAN+rVV10": -35.0, "HSE06-D3(BJ)": -32.8, "rev-vdW-DF2": -30.7, "RPBE": -28.8, "ωB97M-V on a cluster": -36.7}, "spread_in_decades": 6.0}, {"celsius": 250, "log10_per_second": {"r²SCAN+rVV10": -14.2, "HSE06-D3(BJ)": -12.9, "rev-vdW-DF2": -11.7, "RPBE": -10.7, "ωB97M-V on a cluster": -15.2}, "spread_in_decades": 3.5}, {"celsius": 600, "log10_per_second": {"r²SCAN+rVV10": -3.1, "HSE06-D3(BJ)": -2.3, "rev-vdW-DF2": -1.6, "RPBE": -1.0, "ωB97M-V on a cluster": -3.7}, "spread_in_decades": 2.1}]}]}, "notes": ["A separate search over sites and conformers found no product of this equation alone that lies more than 0.05 eV below this path's."], "states": {"about": "All of these are r²SCAN+rVV10's, unless a key names another method. An atom's number is its place in the cell, and a bonded neighbour is any atom within about 1.3 times the sum of the covalent radii, which at a saddle can be a mere contact. Energies count from the surface before the step, with any arriving gas far away. An imaginary wavenumber is from DFT's curvature along a direction that the optimiser's model gave, so its size is roughly a lower limit. Stiff vibrations are the harmonic ones above 1300 cm⁻¹, of the atoms around the reacting bonds alone. A slab's gap and edges are those of the whole thin slab at its k-points, surface states and underside included, so they aren't the material's own. Those points omit Γ, so they can overstate even the slab's gap, and serve only to compare states. Where a molecule has no bound empty level, its LUMO is a state of its box. The dipole is the whole cell's, and is positive where its positive end is on top. Bader's charges are left out where their basins were doubtful, and on a slab with covalent bonds between like atoms, where their signs can mislead. Hirshfeld's are on another scale, and are usually several times smaller. ", "in_order": [{"state": "the surface before the step", "is": "a minimum", "lengths_Å": {"Si49–Si52": 2.43}, "bonded_neighbours_Å": {"Si49": "F73 1.60, Si48 2.37, Si41 2.37, Si52 2.43", "Si52": "F76 1.60, Si44 2.37, Si43 2.37, Si49 2.43"}, "hirshfeld_charges_e": {"Si49": 0.19, "Si52": 0.19}, "gap_eV": {"r²SCAN+rVV10": 1.39, "HSE06-D3(BJ)": 1.84}, "band_edges_from_the_vacuum_eV": {"r²SCAN+rVV10": {"highest_filled": -6.9, "lowest_empty": -5.51}, "HSE06-D3(BJ)": {"highest_filled": -7.25, "lowest_empty": -5.41}}, "dipole_e_Å": -1.02}, {"state": "the arriving gas", "is": "a molecule of HF", "lengths_Å": {"F81–H82": 0.92}, "stiff_vibrations_per_cm": [4055], "bonded_neighbours_Å": {"F81": "H82 0.92", "H82": "F81 0.92"}, "hirshfeld_charges_e": {"F81": -0.22, "H82": 0.22}, "homo_lumo_gap_eV": {"r²SCAN+rVV10": 9.72, "HSE06-D3(BJ)": 10.73}}, {"state": "the adsorbed complex", "is": "a minimum off the path, the lowest that was found with the gas whole, which may lie at another site", "energy_eV": -0.43, "lengths_Å": {"F81–H82": 0.93, "H82–F80": 1.92, "F81–Si48": 3.06}, "stiff_vibrations_per_cm": [3839], "bonded_neighbours_Å": {"Si48": "Si56 2.37, Si36 2.37, Si49 2.37, Si33 2.39", "F80": "Si56 1.63", "F81": "H82 0.93", "H82": "F81 0.93"}, "hirshfeld_charges_e": {"Si48": -0.01, "F80": -0.17, "F81": -0.17, "H82": 0.18}, "gap_eV": {"r²SCAN+rVV10": 1.39, "HSE06-D3(BJ)": 1.84}, "dipole_e_Å": -0.88}, {"state": "the path's start", "is": "a minimum", "energy_eV": -0.35, "lengths_Å": {"Si49–F81": 3.14, "Si52–H82": 2.83, "F81–H82": 0.93, "Si49–Si52": 2.43}}, {"state": "the saddle", "is": "a saddle", "energy_eV": 1.11, "lengths_Å": {"Si49–F81": 1.96, "Si52–H82": 2.12, "F81–H82": 1.0, "Si49–Si52": 3.0}, "angles_deg": {"H82–F81–Si49": 86, "Si52–Si49–F81": 73, "F81–H82–Si52": 156, "Si49–Si52–H82": 45}, "imaginary_wavenumber_per_cm": 384, "stiff_vibrations_per_cm": [2594], "bonded_neighbours_Å": {"Si49": "F73 1.63, F81 1.96, Si41 2.36, Si48 2.36", "Si52": "F76 1.63, Si43 2.38, Si44 2.38", "F81": "H82 1.00, Si49 1.96", "H82": "F81 1.00"}, "hirshfeld_charges_e": {"Si49": 0.25, "Si52": 0.14, "F81": -0.05, "H82": 0.13}, "gap_eV": {"r²SCAN+rVV10": 1.4, "HSE06-D3(BJ)": 1.85}, "dipole_e_Å": -0.84}, {"state": "the path's end", "is": "a minimum", "energy_eV": -1.77, "lengths_Å": {"Si49–F81": 1.59, "Si52–H82": 1.48, "F81–H82": 2.44, "Si49–Si52": 4.19}, "stiff_vibrations_per_cm": [2254], "bonded_neighbours_Å": {"Si49": "F81 1.59, F73 1.60, Si41 2.36, Si48 2.36", "Si52": "H82 1.48, F76 1.62, Si43 2.37, Si44 2.37", "F81": "Si49 1.59", "H82": "Si52 1.48"}, "hirshfeld_charges_e": {"Si49": 0.34, "Si52": 0.26, "F81": -0.17, "H82": -0.06}, "gap_eV": {"r²SCAN+rVV10": 1.44, "HSE06-D3(BJ)": 1.9}, "dipole_e_Å": -0.91}]}, "structures": {"about": "Positions in Å of the reacting groups and the atoms that hold them, with the vacuum along +z. The minima and saddles are r²SCAN+rVV10's. The slab is periodic in its plane, so two bonded atoms may be printed a cell apart.", "the path's start": "Si41 4.23 6.87 13.67; Si43 4.09 1.44 13.63; Si44 6.87 4.23 13.65; Si48 1.45 4.09 13.62; Si49 3.27 5.01 14.81; Si52 5.00 3.30 14.79; F73 2.81 5.34 16.31; F76 5.36 2.93 16.33; F81 5.57 5.51 16.88; H82 5.65 4.64 17.19", "the saddle": "Si41 4.26 6.89 13.61; Si43 4.10 1.46 13.64; Si44 6.86 4.21 13.65; Si48 1.43 4.05 13.61; Si49 2.92 5.40 14.84; Si52 5.03 3.28 14.86; F73 1.86 6.46 15.48; F76 5.59 2.72 16.29; F81 3.31 5.00 16.71; H82 3.97 4.34 16.36", "the path's end": "Si41 4.23 6.92 13.62; Si43 4.11 1.43 13.64; Si44 6.89 4.21 13.64; Si48 1.40 4.09 13.62; Si49 2.71 5.61 14.87; Si52 5.67 2.65 14.94; F73 1.67 6.65 15.51; F76 6.79 1.53 15.31; F81 3.43 4.89 16.10; H82 5.15 3.16 16.22"}, "run_times": ["search for the step's paths with the learned potential PET-MAD and D3(BJ) (82 atoms): 2,767 s on 16 vCPUs (AMD EPYC).", "starts for a second search with the learned potential PET-MAD and D3(BJ) (82 atoms): 379 s on 8 vCPUs (AMD EPYC).", "searches for saddles and their ends with a learned potential, and not DFT (82 atoms): 137 s on one shared H100.", "single points on a second search's paths with the learned potential PET-MAD and D3(BJ) (82 atoms): 24 s on 4 vCPUs (AMD EPYC).", "search for the lowest product with the learned potential PET-MAD and D3(BJ) (82 atoms): 347 s on 16 vCPUs (AMD EPYC).", "first guesses at the step's saddles with the learned potential PET-MAD and D3(BJ) (82 atoms): 197 s on 16 vCPUs (Intel Xeon).", "relaxations with a learned potential, and not DFT (82 atoms): 36 s on one shared H100.", "checks of the proposed structures with the learned potential PET-MAD and D3(BJ) (82 atoms): 22 s on 8 vCPUs (AMD EPYC).", "single points of a molecule or a capped cluster in HSE06-D3(BJ), ωB97M-V, r²SCAN+rVV10, in a triple-zeta basis, in PySCF, 4 runs (23 to 25 atoms): 247 to 326 s each on 16 vCPUs (AMD EPYC, Intel Xeon).", "single points of a molecule or a capped cluster in HSE06-D3(BJ), ωB97M-V, r²SCAN+rVV10, in a triple-zeta basis, in PySCF (2 atoms): 10 s on 8 vCPUs (AMD EPYC)."]}